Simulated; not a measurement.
{"series": "Core levels of the products of the adsorption of HCl on monoclinic HfO₂(001)", "what_changes": "how the surface is ended", "about": "These values are gathered from the members' own records, and the series may have further members that aren't given here. A pair of members is compared in the methods that have both. The methods disagree on it if two put it in opposite orders, each by more than any stated margin, and it's otherwise too close to tell if one is within that margin. Signs are counted likewise. A percentage is null where the mean size is within the margin. Agreement between methods doesn't show that they're right.", "quantities": [{"quantity": "Cl 2p3/2 binding energy from the clean face's vacuum level, in eV", "methods_and_checks": ["Plane-wave PAW DFT in VASP 6.6.1, as the difference of total energies with and without a core hole, corrected on a surface for the hole's periodic images. Each functional takes the same structure, which r²SCAN+rVV10 in our DFT code relaxed, mostly from a learned potential's proposal. Each element's binding energies are tied to one measured line, so the functionals' agreement on their size shows little, and it's their changes between members that test them. The runs have a frozen core, and on our test molecules r²SCAN's 2p shifts of Al, Si, P and S were on average 6 to 7% larger than all-electron PySCF's, by up to 0.6 eV, and some metals' were off by as large a share or more. A small shift whose initial- and final-state parts nearly cancel can be off by a larger one. A member with unlike atoms of an element gives the sort that its note names. Unless the quantity names an element, that atom can be of another element from one member to the next, as the one that binds comes first. Outside metals each face has its own zero, its vacuum level, so a change of binding energy between faces includes that of their potentials, and spectra wouldn't show it as it stands. Members can differ in their site and coverage, and their own records have the known errors."], "members": [{"member": "bare monoclinic HfO₂(001)", "note": "2p3/2 of Cl, bonded to Hf of the surface; its sort is unchecked against measurements", "r²SCAN": 204.44, "HSE06": 204.45, "PBEsol": 204.46}, {"member": "fluorinated monoclinic HfO₂(001), with 7.6 bridging F per nm²", "note": "2p3/2 of Cl, bonded to Hf of the surface; its sort is unchecked against measurements", "r²SCAN": 203.67, "HSE06": 203.7, "PBEsol": 203.71}, {"member": "aminated monoclinic HfO₂(001), with 3.8 bridging NH₂ and 3.8 bridging OH per nm²", "note": "2p3/2 of Cl, bonded to Hf of the surface; its sort is unchecked against measurements", "r²SCAN": 202.26, "HSE06": 202.26, "PBEsol": 202.35}, {"member": "hydroxylated monoclinic HfO₂(001), with 7.6 bridging OH per nm²", "note": "2p3/2 of Cl, bonded to Hf of the surface; its sort is unchecked against measurements", "r²SCAN": 203.12, "HSE06": 203.13, "PBEsol": 203.2}], "agreement": {"margin": 0.1, "all methods": {"on_each_member's_sign": {"agree": 4, "disagree": 0}, "on_each_pair's_order": {"agree": 6, "disagree": 0}}, "HSE06 against r²SCAN": {"on_each_member's_sign": {"agree": 4, "disagree": 0}, "on_each_pair's_order": {"agree": 6, "disagree": 0}, "mean_difference": 0.0125, "mean_absolute_difference_as_percent_of_the_mean_size": 0.0, "mean_absolute_difference_in_changes_between_members_as_percent_of_their_mean_size": 1.3}, "PBEsol against r²SCAN": {"on_each_member's_sign": {"agree": 4, "disagree": 0}, "on_each_pair's_order": {"agree": 6, "disagree": 0}, "mean_difference": 0.0575, "mean_absolute_difference_as_percent_of_the_mean_size": 0.0, "mean_absolute_difference_in_changes_between_members_as_percent_of_their_mean_size": 3.5}}}, {"quantity": "shift from free HCl's Cl bonded to H, in eV", "methods_and_checks": ["Plane-wave PAW DFT in VASP 6.6.1, as the difference of total energies with and without a core hole, corrected on a surface for the hole's periodic images. Each functional takes the same structure, which r²SCAN+rVV10 in our DFT code relaxed, mostly from a learned potential's proposal. Each element's binding energies are tied to one measured line, so the functionals' agreement on their size shows little, and it's their changes between members that test them. The runs have a frozen core, and on our test molecules r²SCAN's 2p shifts of Al, Si, P and S were on average 6 to 7% larger than all-electron PySCF's, by up to 0.6 eV, and some metals' were off by as large a share or more. A small shift whose initial- and final-state parts nearly cancel can be off by a larger one. A member with unlike atoms of an element gives the sort that its note names. Unless the quantity names an element, that atom can be of another element from one member to the next, as the one that binds comes first. Outside metals each face has its own zero, its vacuum level, so a change of binding energy between faces includes that of their potentials, and spectra wouldn't show it as it stands. Members can differ in their site and coverage, and their own records have the known errors."], "members": [{"member": "bare monoclinic HfO₂(001)", "note": "2p3/2 of Cl, bonded to Hf of the surface; counted from free HCl's Cl bonded to H; its sort is unchecked against measurements", "r²SCAN": -2.95, "HSE06": -2.94, "PBEsol": -2.93}, {"member": "fluorinated monoclinic HfO₂(001), with 7.6 bridging F per nm²", "note": "2p3/2 of Cl, bonded to Hf of the surface; counted from free HCl's Cl bonded to H; its sort is unchecked against measurements", "r²SCAN": -3.72, "HSE06": -3.69, "PBEsol": -3.68}, {"member": "aminated monoclinic HfO₂(001), with 3.8 bridging NH₂ and 3.8 bridging OH per nm²", "note": "2p3/2 of Cl, bonded to Hf of the surface; counted from free HCl's Cl bonded to H; its sort is unchecked against measurements", "r²SCAN": -5.13, "HSE06": -5.13, "PBEsol": -5.04}, {"member": "hydroxylated monoclinic HfO₂(001), with 7.6 bridging OH per nm²", "note": "2p3/2 of Cl, bonded to Hf of the surface; counted from free HCl's Cl bonded to H; its sort is unchecked against measurements", "r²SCAN": -4.27, "HSE06": -4.26, "PBEsol": -4.19}], "agreement": {"margin": 0.1, "all methods": {"on_each_member's_sign": {"agree": 4, "disagree": 0}, "on_each_pair's_order": {"agree": 6, "disagree": 0}}, "HSE06 against r²SCAN": {"on_each_member's_sign": {"agree": 4, "disagree": 0}, "on_each_pair's_order": {"agree": 6, "disagree": 0}, "mean_difference": 0.0125, "mean_absolute_difference_as_percent_of_the_mean_size": 0.3, "mean_absolute_difference_in_changes_between_members_as_percent_of_their_mean_size": 1.3}, "PBEsol against r²SCAN": {"on_each_member's_sign": {"agree": 4, "disagree": 0}, "on_each_pair's_order": {"agree": 6, "disagree": 0}, "mean_difference": 0.0575, "mean_absolute_difference_as_percent_of_the_mean_size": 1.4, "mean_absolute_difference_in_changes_between_members_as_percent_of_their_mean_size": 3.5}}}, {"quantity": "shift from the substrate's own line, of a surface atom that the species has changed, in eV", "methods_and_checks": ["Plane-wave PAW DFT in VASP 6.6.1, as the difference of total energies with and without a core hole, corrected on a surface for the hole's periodic images. Each functional takes the same structure, which r²SCAN+rVV10 in our DFT code relaxed, mostly from a learned potential's proposal. Each element's binding energies are tied to one measured line, so the functionals' agreement on their size shows little, and it's their changes between members that test them. The runs have a frozen core, and on our test molecules r²SCAN's 2p shifts of Al, Si, P and S were on average 6 to 7% larger than all-electron PySCF's, by up to 0.6 eV, and some metals' were off by as large a share or more. A small shift whose initial- and final-state parts nearly cancel can be off by a larger one. A member with unlike atoms of an element gives the sort that its note names. Unless the quantity names an element, that atom can be of another element from one member to the next, as the one that binds comes first. Outside metals each face has its own zero, its vacuum level, so a change of binding energy between faces includes that of their potentials, and spectra wouldn't show it as it stands. Members can differ in their site and coverage, and their own records have the known errors."], "members": [{"member": "bare monoclinic HfO₂(001)", "note": "4f7/2 of surface Hf bonded to 4 O, and to Cl of the species; its sort is unchecked against measurements", "r²SCAN": -0.04, "HSE06": -0.04, "PBEsol": -0.01}, {"member": "fluorinated monoclinic HfO₂(001), with 7.6 bridging F per nm²", "note": "4f7/2 of surface Hf bonded to 4 O and 2 F, and to Cl of the species; its sort is unchecked against measurements", "r²SCAN": 0.49, "HSE06": 0.52, "PBEsol": 0.46}, {"member": "aminated monoclinic HfO₂(001), with 3.8 bridging NH₂ and 3.8 bridging OH per nm²", "note": "4f7/2 of surface Hf bonded to 5 O and N, and to Cl of the species; its sort is unchecked against measurements", "r²SCAN": 0.19, "HSE06": 0.2, "PBEsol": 0.17}, {"member": "hydroxylated monoclinic HfO₂(001), with 7.6 bridging OH per nm²", "note": "4f7/2 of surface Hf bonded to 6 O, and to Cl of the species; its sort is unchecked against measurements", "r²SCAN": 0.44, "HSE06": 0.45, "PBEsol": 0.41}], "agreement": {"margin": 0.1, "all methods": {"on_each_member's_sign": {"agree": 3, "disagree": 0, "too_close_to_tell": 1}, "on_each_pair's_order": {"agree": 5, "disagree": 0, "too_close_to_tell": 1}}, "HSE06 against r²SCAN": {"on_each_member's_sign": {"agree": 3, "disagree": 0, "too_close_to_tell": 1}, "on_each_pair's_order": {"agree": 5, "disagree": 0, "too_close_to_tell": 1}, "mean_difference": 0.0125, "mean_absolute_difference_as_percent_of_the_mean_size": 4.3, "mean_absolute_difference_in_changes_between_members_as_percent_of_their_mean_size": 4.9}, "PBEsol against r²SCAN": {"on_each_member's_sign": {"agree": 3, "disagree": 0, "too_close_to_tell": 1}, "on_each_pair's_order": {"agree": 5, "disagree": 0, "too_close_to_tell": 1}, "mean_difference": -0.0125, "mean_absolute_difference_as_percent_of_the_mean_size": 9.5, "mean_absolute_difference_in_changes_between_members_as_percent_of_their_mean_size": 10.3}}}]}